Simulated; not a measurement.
{"material": "amorphous As₃₂In₅Se₆₃", "family": "infrared chalcogenide glasses", "design": {"base": "Se", "second": "In", "second_percent": 5, "third": "As", "third_percent": 32, "fourth": null, "fourth_percent": 0}, "nominal_atomic_percent": {"As": 32.0, "In": 5.0, "Se": 63.0}, "method": "One cell of this glass, which learned potentials quenched from the melt and DFT then relaxed. One cell's values scatter about the glass's. The melts were cooled under a load, which was chosen to bring six trial glasses near their measured densities. So fast a quench leaves more disorder than a real glass has, and the composition may really crystallise or unmix. VASP then calculated the cells in r²SCAN+rVV10 at one k-point, without spin. A cell counts as relaxed if no force is over 0.15 eV/Å. A learned potential proposes how the ions follow a strain or a field, and directions in which it slides are pinned. That can leave one cell's modulus a fifth too high. The moduli are Voigt's averages, an upper bound. Neighbours are counted within 0.4 Å of the sum of their covalent radii but not across four-membered rings, and their means are over the atoms. The mean bond length averages each kind of bond's median. The formation energy is from the elements' crystals and molecules, whose runs had their own cutoff and k-meshes, with no correction. The electrons' responses are plain r²SCAN's. The spectrum is of independent electrons on a finer mesh, with the empty bands raised by HSE06's shift. Tauc's line is fitted where α is 100,000 to 400,000 per cm. The index is at 1550 nm, from that spectrum alone. The index leaves out the defects' absorption, below the Tauc gap or under 0.25 eV in r²SCAN. A nearly gapless cell's index can be a fifth from the others'.", "check_against_measurements": {"summary": "Against measurements on chalcogenide films and glasses, this method's mean error, and its root-mean-square error in a change, were: density 3% low and 4% (32 cases, and 1 with no value); Young's modulus 14% low and 20% (32 cases); index 7% high and 11% (18 cases); dielectric constant κ 4% high and 24% (8 cases, and 2 with no value); Tauc gap 22% low and 29% (27 cases). Over amorphous materials of all sorts, they were 1% high and 2% for 50 bond lengths, and 1% high and 13% for 53 coordination numbers. Between like materials the Tauc gap did no better than predicting no change. There were too few cases to judge dielectric constant κ. No formation energy or thermal conductivity was compared.", "properties": {"density": {"bar": "met", "least_change_taken_as_resolved": "10%"}, "Young's modulus": {"bar": "missed, with an error in a change of 20%, against a bar of 13% and 44% for predicting no change", "least_change_taken_as_resolved": "22%"}, "refractive index": {"bar": "missed, with an error in a change of 11%, against a bar of 3.5% and 22% for predicting no change", "least_change_taken_as_resolved": "13%"}, "mean bond length": {"bar": "missed, with an error in a change of 2.7% among films, against a bar of 2% and 22% for predicting no change", "least_change_taken_as_resolved": "4%"}, "mean coordination number": {"bar": "missed, with an error in a change of 13% (15% among films), against a bar of 10% and 69% for predicting no change", "least_change_taken_as_resolved": "17%"}}, "failed": {"Tauc gap, between like materials": "an error in a change of 29%, against a bar of 9% and 24% for predicting no change"}}, "atoms_in_the_cell": {"As": 31, "In": 5, "Se": 61}, "density_g_per_cm3": 4.609, "youngs_modulus_gpa": 16.872, "mean_coordination": 2.536, "mean_bond_length_angstrom": 2.469, "formation_energy_ev_per_atom": -0.09, "bulk_modulus_gpa": 15.388, "shear_modulus_gpa": 6.404, "failures": [], "structure_from_the_learned_potential": {"cubic_cell_side_angstrom": 14.061, "positions_angstrom": {"As": [[0.199, 5.554, 5.875], [12.556, 8.428, 4.557], [12.85, 10.324, 1.9], [1.177, 1.125, 11.671], [1.013, 13.311, 10.027], [7.073, 9.371, 13.398], [9.254, 3.487, 6.217], [10.37, 1.032, 3.553], [2.032, 5.092, 13.534], [5.243, 4.318, 1.07], [10.072, 11.732, 9.943], [0.897, 12.794, 3.744], [4.714, 12.213, 13.294], [3.374, 8.683, 13.051], [8.718, 12.732, 5.61], [5.064, 7.007, 5.984], [3.242, 1.925, 9.046], [11.224, 3.505, 1.132], [7.91, 0.449, 10.209], [2.674, 5.255, 8.437], [2.431, 9.168, 4.612], [7.718, 2.18, 13.377], [7.03, 9.863, 5.052], [8.987, 3.655, 10.105], [12.979, 12.73, 13.236], [9.249, 8.487, 1.77], [12.125, 9.657, 7.727], [5.293, 2.611, 6.121], [2.626, 8.216, 10.578], [13.878, 13.177, 6.781], [0.31, 2.563, 1.545]], "In": [[8.57, 5.795, 13.042], [10.733, 0.921, 8.04], [11.53, 5.784, 9.858], [3.893, 11.838, 2.875], [10.413, 8.834, 11.821]], "Se": [[5.71, 1.988, 0.563], [7.462, 5.234, 1.22], [10.466, 1.192, 1.151], [3.341, 10.283, 9.643], [8.603, 13.496, 3.327], [6.36, 8.727, 7.061], [3.833, 0.647, 6.027], [4.412, 7.865, 3.867], [10.458, 4.256, 11.947], [11.589, 3.019, 6.777], [13.052, 12.354, 10.846], [6.816, 5.591, 4.966], [0.2, 6.833, 3.815], [5.923, 11.798, 1.267], [12.62, 7.577, 11.294], [2.6, 0.025, 2.648], [3.59, 1.347, 11.365], [2.597, 10.951, 13.36], [4.223, 6.659, 9.658], [13.11, 3.266, 13.663], [9.065, 5.809, 9.015], [13.808, 10.214, 5.512], [2.091, 9.977, 2.376], [3.795, 4.076, 4.89], [10.414, 10.571, 1.989], [1.125, 4.935, 10.275], [1.785, 7.422, 0.251], [1.171, 13.733, 13.589], [10.008, 6.703, 3.294], [5.303, 3.117, 8.493], [4.377, 4.959, 12.958], [10.286, 0.64, 10.607], [9.966, 9.395, 9.109], [4.045, 13.889, 8.208], [1.685, 6.985, 7.091], [7.444, 13.992, 12.557], [0.101, 0.84, 8.451], [7.798, 7.852, 11.577], [3.559, 11.161, 5.397], [13.349, 4.201, 8.913], [8.307, 1.436, 7.057], [13.924, 0.597, 4.914], [5.87, 10.682, 11.792], [12.955, 12.682, 2.313], [12.681, 3.49, 3.033], [10.612, 7.358, 0.153], [1.572, 10.418, 8.018], [13.361, 10.377, 13.593], [8.791, 6.894, 5.268], [11.521, 12.746, 7.007], [5.279, 8.091, 0.305], [7.836, 12.324, 9.194], [6.365, 12.121, 5.597], [9.328, 10.369, 5.532], [6.95, 3.74, 11.471], [1.548, 3.545, 5.401], [13.958, 9.191, 9.372], [2.031, 4.27, 1.73], [9.105, 3.087, 3.818], [9.851, 11.296, 12.329], [11.745, 7.501, 6.712]]}}, "structure_relaxed_by_dft": {"cubic_cell_side_angstrom": 14.06, "positions_angstrom": {"As": [[0.208, 5.677, 6.065], [12.512, 8.454, 4.604], [12.801, 10.201, 1.902], [1.269, 1.082, 11.723], [0.896, 13.277, 10.075], [7.024, 9.254, 13.27], [9.437, 3.674, 6.064], [10.33, 0.961, 3.457], [1.973, 5.069, 13.611], [5.275, 4.281, 1.189], [10.067, 11.78, 9.864], [1.161, 12.45, 3.747], [4.798, 12.159, 13.374], [3.291, 8.733, 12.914], [8.463, 12.774, 5.465], [5.029, 6.915, 6.038], [3.277, 1.747, 9.061], [11.281, 3.437, 1.19], [7.961, 0.52, 10.198], [2.82, 5.407, 8.458], [2.298, 9.03, 4.63], [7.846, 2.221, 13.39], [7.003, 9.688, 4.971], [8.965, 3.631, 10.118], [13.049, 12.735, 13.446], [9.194, 8.55, 1.713], [11.929, 9.757, 7.722], [5.346, 2.776, 6.22], [2.511, 8.253, 10.499], [13.656, 13.09, 6.827], [0.426, 2.551, 1.634]], "In": [[8.503, 5.767, 12.949], [10.748, 1.029, 7.964], [11.595, 5.749, 9.821], [4.219, 11.637, 3.093], [10.35, 8.843, 11.797]], "Se": [[5.98, 2.0, 0.797], [7.333, 5.522, 1.197], [10.483, 1.121, 1.054], [3.219, 10.287, 9.465], [8.448, 13.542, 3.198], [6.309, 8.712, 7.049], [3.985, 0.751, 6.017], [4.321, 7.781, 3.921], [10.51, 4.269, 11.941], [11.716, 3.111, 6.701], [13.005, 12.348, 11.021], [6.801, 5.593, 4.955], [0.125, 6.848, 3.913], [6.077, 11.476, 1.232], [12.612, 7.661, 11.213], [2.809, 13.803, 2.635], [3.686, 1.134, 11.364], [2.608, 11.022, 13.356], [4.276, 6.747, 9.84], [13.204, 3.166, 13.727], [9.12, 5.684, 8.893], [13.728, 10.303, 5.454], [2.133, 9.976, 2.42], [3.716, 4.079, 4.923], [10.388, 10.613, 1.911], [1.274, 4.919, 10.272], [1.788, 7.462, 0.192], [1.281, 13.721, 13.672], [9.976, 6.839, 3.314], [5.227, 3.18, 8.585], [4.262, 4.587, 13.07], [10.372, 0.639, 10.535], [9.871, 9.438, 9.062], [4.263, 13.841, 8.123], [1.644, 7.196, 7.26], [7.491, 14.049, 12.544], [13.945, 0.764, 8.495], [7.808, 7.812, 11.394], [3.386, 10.939, 5.638], [13.49, 4.201, 8.92], [8.353, 1.783, 7.075], [0.44, 0.348, 5.073], [5.859, 10.684, 11.74], [13.107, 12.538, 2.413], [12.699, 3.255, 3.123], [10.538, 7.383, 0.098], [1.313, 10.789, 8.033], [13.389, 10.366, 13.62], [8.656, 7.086, 5.215], [11.26, 12.937, 6.581], [5.208, 7.847, 14.022], [7.822, 12.418, 9.164], [6.126, 12.004, 5.301], [9.22, 10.465, 5.517], [6.934, 3.85, 11.538], [1.497, 3.634, 5.611], [13.767, 9.375, 9.37], [1.897, 4.499, 1.857], [9.233, 3.124, 3.67], [9.881, 11.349, 12.25], [11.683, 7.537, 6.789]]}}, "run_times": ["melt and quench on a learned NEP in LAMMPS, and an anneal on PET-MAD-S 1.6, 6 runs (97 to 103 atoms): 1,150 to 1,282 s each on 4 vCPUs (AMD EPYC).", "r²SCAN+rVV10 relaxation in VASP, 6 runs (97 to 103 atoms): 734 to 3,332 s each on 16 vCPUs (AMD EPYC, Intel Xeon).", "r²SCAN response to a field in VASP, 2 runs (97 atoms): 1,109 to 2,895 s each on 16 vCPUs (AMD EPYC, Intel Xeon).", "r²SCAN+rVV10 force constants in VASP, 2 runs (97 atoms): 423 to 739 s each on 16 vCPUs (AMD EPYC, Intel Xeon).", "r²SCAN+rVV10 elastic constants in VASP, 6 runs (97 to 103 atoms): 817 to 1,204 s each on 16 vCPUs (AMD EPYC, Intel Xeon).", "HSE06 levels in VASP, 4 runs (97 to 103 atoms): 222 to 1,426 s each on 16 vCPUs (AMD EPYC, Intel Xeon).", "r²SCAN optical spectrum in VASP, 4 runs (97 to 103 atoms): 452 to 790 s each on 16 vCPUs (AMD EPYC).", "r²SCAN response to a field in VASP, with no result, 2 runs: 93 to 125 s each on 16 vCPUs (AMD EPYC)."]}